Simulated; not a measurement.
{"formula": "CaZnVF6", "space_group": "P-31c", "property": "effective masses", "method": {"name": "r²SCAN+U without spin–orbit coupling or phonons, as the bare bands' conductivity masses, averaged over each edge's carriers at 300 K", "program": "The DFT code and BoltzTraP2 26.3.1"}, "notes": ["A carrier's mass is the harmonic mean over directions.", "The distance to the next band is the least at one k-point, among the states within 0.1 eV of the edge.", "A density-of-states mass is that of one band with both spins which would hold as many carriers.", "The moments are held in their order, which a real crystal may have lost at 300 K. Another order, even of nearly the same energy, can halve or double a heavy mass.", "Values are capped at 50 mₑ. A heavier mass is only rough, and the interpolation's noise can make it far too light.", "These masses can depend strongly on the U, and with the same U two codes differed by a quarter in one of our tests. Real carriers in such a crystal may hop as small polarons, which are left out.", "The remaining notes are on the crystal's structure and ground state.", "In our tests on five chlorides and bromides, the gap in r²SCAN with a U was up to 1.5 eV too narrow. We have tested no fluoride, whose gap may be several eV too narrow.", "r²SCAN+U can choose the wrong magnetic order, or give one to a crystal that really has none."], "caution": "Some of these results are doubtful; see the notes after them.", "values": {"electron_mass_mₑ": 0.58, "electron_masses_by_direction_mₑ": {"in the ab plane": 0.57, "along c": 0.61}, "electron_density_of_states_mass_mₑ": 0.36, "effective_density_of_conduction_states_at_300_K_per_cm3": 5.5e+18, "conduction_bottom_at": "Γ", "distance_to_the_next_conduction_band_of_its_spin_eV": 1.27, "distance_to_the_conduction_bottom_of_the_other_spin_eV": 0.18, "hole_mass_mₑ": "over 50", "hole_masses_by_direction_mₑ": {"in the ab plane": "over 50", "along c": "over 50"}, "hole_density_of_states_mass_mₑ": 40, "effective_density_of_valence_states_at_300_K_per_cm3": 6.4e+21, "valence_top_at": "M", "distance_to_the_next_valence_band_of_its_spin_eV": 0.0, "distance_to_the_valence_top_of_the_other_spin_eV": "over 3"}, "structure": {"cell": {"a": 5.331, "c": 9.693}, "sites": [["Ca", "2b", 0, 0, 0], ["Zn", "2c", "1/3", "2/3", 0.25], ["V", "2d", "2/3", "1/3", 0.25], ["F", "12i", 0.0074, 0.3512, 0.1367]], "relaxed_in": "r²SCAN+U (U = 1 eV on V)", "starting_structure": "a calculated one from the Alexandria database"}, "ground_state": {"method": "r²SCAN+U", "program": "dft", "energy_above_hull_meV_per_atom": 27, "magnetic_order": "ferromagnetic", "kind_of_order_is_decided_in_this_method": false}, "notes_on_the_results": {"notes": ["Holes, whose edge lies at M: 120 mₑ in the ab plane and 230 along c, with a harmonic mean of 150. Their density-of-states mass, that of one band with both spins which would hold as many carriers as all their valleys do, is 40.0 mₑ. At the edge's own wavevector, the next band of its spin lies 0.02 eV lower. Among the states within 0.1 eV of the edge, that vertical distance falls to zero. The other spin's edge lies about 4.22 eV lower.", "The remaining notes are on the crystal's structure and ground state.", "The magnetic order is undecided, since the lowest states are too close to rank with confidence.", "The gap depends on the order: in r²SCAN+U and on the same k-points, another state, with opposed spins and no net moment, has a gap that is 0.09 eV wider."], "on_the_method": {"known_error": "We have no test on magnets or on bands as narrow as its holes', whose masses depend strongly on the functional and the U, and whose real carriers often hop as small polarons."}}, "run_times": {"this_property": ["r²SCAN+U single point with band energies, 5 runs (18 atoms, 196 k-points, spin-polarised): from 13 s (bands at 29 k-points) to 68 s (bands at 320 k-points) on 16 vCPUs (AMD EPYC), summing to 2.9 min.", "BoltzTraP2, band interpolation and Boltzmann transport (18 atoms, 8 bands, 98 irreducible k-points): 5 s on 4 vCPUs (AMD EPYC).", "Together these used 47 vCPU-minutes."]}}